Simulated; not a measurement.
{"formula": "CdMn5Cl12", "space_group": "C2/m", "property": "magnetic ground state among collinear orders", "method": {"name": "r²SCAN+U+rVV10 (U = 1.7 eV on Mn)", "program": "dft", "known_error": "On oxides and halides with a U in our tests, it told rightly whether a magnet has a net moment or is an antiferromagnet in 158 of 184, missed measured ordered moments by 0.3 μB on average, and gave an order to 10 of 11 that really have none. Its competing phases and elements may have used any of our builds. Put on one zero, their energies agreed within 0.13 meV per atom in nine of ten, but about one magnetic run in fifty ended in another state."}, "notes": ["The moments are spins alone, and a site's is that within a sphere whose radius is about 0.4 of its atom's shortest bond.", "A label such as Mn1 counts that element's sites, in the structure's order.", "In our tests on five chlorides and bromides, the gap in r²SCAN with a U was up to 1.5 eV too narrow."], "caution": "Some of these results are doubtful; see the notes after them.", "structure": {"cell": {"a": 6.435, "b": 11.145, "c": 11.824, "beta": 79.55}, "sites": [["Cd", "2a", 0, 0, 0], ["Mn", "2d", 0, 0.5, 0.5], ["Mn", "4g", 0, 0.3334, 0], ["Mn", "4h", 0, 0.1667, 0.5], ["Cl", "4i", 0.206, 0, 0.3813], ["Cl", "4i", 0.3841, 0, 0.8781], ["Cl", "8j", 0.2063, 0.3335, 0.3814], ["Cl", "8j", 0.1311, 0.1717, 0.1219]], "relaxed_in": "r²SCAN+U+rVV10 (U = 1.7 eV on Mn)", "starting_structure": "a guess, made by putting other elements into another crystal's structure, and relaxing or resizing it with learned potentials"}, "values": {"magnetic_order": "ferrimagnetic", "kind_of_order_is_decided_in_this_method": false, "net_moment_μB_per_formula_unit": 5.0, "magnetisation_T": 0.14, "site_moments_μB": {"Mn1": 4.51, "Mn2": -4.5, "Mn3": 4.51, "Cl1": 0.08, "Cl2": -0.05, "Cl3": 0.08, "Cl4": -0.05}, "list_of_orders": [{"order": "the ground state's order (spins opposed in none of the Mn2–Mn2 pairs at 3.71 Å, none of the Mn3–Mn3 pairs at 3.71 Å and all of the Mn1–Mn2 pairs at 6.20 Å)", "energy_meV_per_magnetic_atom": -0.4}, {"order": "spins opposed in none of the Mn2–Mn2 pairs at 3.71 Å, none of the Mn3–Mn3 pairs at 3.71 Å and half of the Mn1–Mn2 pairs at 6.20 Å", "energy_meV_per_magnetic_atom": -0.2}, {"order": "parallel spins", "energy_meV_per_magnetic_atom": 0}, {"order": "spins opposed in all of the Mn2–Mn2 pairs at 3.71 Å, none of the Mn3–Mn3 pairs at 3.71 Å and half of the Mn1–Mn2 pairs at 6.20 Å", "energy_meV_per_magnetic_atom": 1.1}]}, "ground_state": {"method": "r²SCAN+U+rVV10", "program": "dft", "energy_above_hull_meV_per_atom": 2}, "notes_on_the_results": {"notes": ["By their coarse meshes of k-points, the list's energies can be several meV off.", "The magnetic order is undecided, since the lowest states are too close to rank with confidence. One of them has opposed spins and no net moment, and the values are for another. Spins are parallel out to 3.71 Å, and opposed in all of the Mn1–Mn2 pairs at 6.20 Å and in all of the Mn2–Mn3 pairs at 6.20 Å.", "This is the lowest state found from 36 collinear starts. The list's distances and energies, per Mn, are from rougher runs with fewer k-points, on the structure relaxed from parallel spins. With the full k-points, and relaxed only where that promised a gain, this state lies 0.4 meV per Mn below parallel spins. Relaxing this order promised next to no gain, so its structure is the one to which the parallel start relaxed. In the rougher runs, an opposed order at +1.0 meV per Mn has a gap in r²SCAN+U+rVV10 that is 0.28 eV wider than parallel spins'. The list leaves out further states, from +0.8 up."]}}